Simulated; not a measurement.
{"formula": "SnS2", "space_group": "P-3m1", "property": "a first look at the phonon spectrum and its stability", "method": {"name": "harmonic phonons in a learned potential, starting from the crystal as relaxed in r²SCAN+rVV10", "program": "the learned potential PET-OMat", "settings": {"potential": "PET-OMat"}, "run_in": "PET-OMat", "by_quantity": ["standard entropy: PET-OMat, harmonic, on a structure that the potential relaxed and DFT didn't, at 298 K", "heat capacity: PET-OMat, harmonic, at constant volume, on a structure that the potential relaxed and DFT didn't, at 298 K", "highest phonon at Γ without LO–TO splitting: PET-OMat, harmonic, on a structure that the potential relaxed and DFT didn't"], "in_general": "The potential, and not DFT, relaxes the crystal. Force constants come from moving each atom in a supercell. A potential has no electric fields or spins, so the LO–TO splitting is missing. In PET-MAD, 14 of 217 non-magnetic crystals known at room temperature have imaginary modes, and nine in ten of the stable ones' entropies lie within 8% of measured ones (CRC Handbook; Robie and Hemingway, 1995). The potential gives the forces, and no DFT is run. Our own scripts relax the crystal, and find the force constants and frequencies at the calculated wavevectors. phonopy interpolates, and the scripts sum over its modes.", "caveats": ["The potential has no electric fields, so a polar insulator's LO–TO splitting is missing, and the top of its spectrum may be too low. PET-OMat learned no dispersion forces, so the low modes that move whole layers, chains or molecules are unsure."]}, "notes": ["Dispersion: every mode's frequency in cm⁻¹ along three lines from Γ, in the reciprocal axes of the conventional cell, up to the wave that doubles the primitive cell. A point with * is interpolated."], "caution": "Some of these results are doubtful; see the notes after them.", "values": {"has_no_imaginary_phonon_by_a_learned_potential": true, "lowest_optical_phonon_at_Γ_(negative_if_imaginary)_by_a_learned_potential_in_cm⁻¹": 188, "highest_phonon_at_Γ_without_the_LO_shift_by_a_learned_potential_in_cm⁻¹": 341, "lowest_phonon_among_the_waves_that_double_the_cell_(negative_if_imaginary)_by_a_learned_potential_in_cm⁻¹": 6, "most_imaginary_phonon_(negative_or_0_if_there_is_none)_by_a_learned_potential_in_cm⁻¹": 0, "top_of_the_phonon_spectrum_by_a_learned_potential_in_cm⁻¹": 358, "mean_phonon_frequency_by_a_learned_potential_in_cm⁻¹": 200, "ratio_of_the_lowest_phonon_gap's_upper_edge_to_its_lower_(1_if_there_is_no_gap)_by_a_learned_potential": 1.06, "zero-point_energy_by_a_learned_potential_in_meV_per_atom": 37.2, "vibrational_entropy_at_298_K_by_a_learned_potential_in_J/(K·mol_of_atoms)": 30.5, "harmonic_heat_capacity_at_298_K_by_a_learned_potential_in_J/(K·mol_of_atoms)": 22.8}, "structure": {"cell": {"a": 3.661, "c": 5.965}, "sites": [["Sn", "1a", 0, 0, 0], ["S", "2d", "1/3", "2/3", 0.2455]], "relaxed_in": "r²SCAN+rVV10", "starting_structure": "a measured one from the Crystallography Open Database"}, "notes_on_the_results": {"notes": ["Harmonic phonons in the learned potential PET-OMat, which learned PBE, from moving each atom in a supercell at least 18 Å across. The potential itself relaxed the crystal, to 26.77 Å³ per atom (16% more than in r²SCAN+rVV10, with c 14% longer), and every value here is for that structure, which DFT didn't relax. The potential has no electric fields, so a polar insulator's LO–TO splitting is missing, and the top of its spectrum may be too low. PET-OMat learned no dispersion forces, so the low modes that move whole layers, chains or molecules are unsure.", "Structure as PET-OMat, and not DFT, relaxed it: {\"group\": \"P-3m1\", \"cell\": {\"a\": 3.698, \"c\": 6.78}, \"sites\": [[\"Sn\", \"1a\", 0, 0, 0], [\"S\", \"2d\", \"1/3\", \"2/3\", 0.2179]]} Neighbours: Sn has 6 S at 2.60 Å [SnS₆ octahedron]. S has 3 Sn at 2.60 Å. The shortest Sn–Sn distance is 3.70 Å.", "Stability: no mode is imaginary at the wavevectors that were calculated, and the interpolation finds none between them, though it can miss a weak instability to a uniform strain. But the mode of 6 cm⁻¹ at A is within the calculation's noise of zero, and so might be imaginary.", "At Γ the optical modes are at 188 (×2), 195 (×2), 305 and 341 cm⁻¹. The whole spectrum's top is 358 cm⁻¹.", "On the zone's boundary, where a wave doubles the cell, the lowest mode at each point is 6 cm⁻¹ at A, 71 cm⁻¹ at L and 72 cm⁻¹ at M. The softest has 65% of its kinetic energy on Sn and 35% on S, and moves the atoms mostly perpendicular to c.", "Branches, with each element's share of their kinetic energy: 3 from 0 to 166 cm⁻¹ (78% Sn, 22% S); 6 from 176 to 358 cm⁻¹ (89% S, 11% Sn). The gap between them is 10 cm⁻¹ wide, and the frequency of its upper edge is 1.06 times that of its lower edge.", "The mean frequency is 200 cm⁻¹. By element it is 130 for Sn and 235 for S. At 298 K the root-mean-square displacement along one axis, averaged over all directions, is 0.122 Å for Sn and 0.123 Å for S. No displacement here counts as a value, and each may be far off, since they rest on a mode that is too near zero beside the calculation's noise.", "The zero-point energy is 37.2 meV per atom, and the vibrational free energy, with it, is −10 meV per atom at 298 K, −134 at 600 K and −358 at 1000 K. At 298 K the entropy is 30.5 and the heat capacity at constant volume 22.8 J/(K·mol of atoms), which is 92% of 3R. These leave out anharmonicity, thermal expansion and any part of the electrons or spins.", "Along (ζ, 0, 0), ζ = 0: 0 (×3), 188 (×2), 195 (×2), 305, 341; ζ = 1/8*: 13, 40, 63, 184, 206, 209, 259, 304, 325; ζ = 1/4*: 42, 71, 121, 178, 220, 239, 283, 294, 309; ζ = 3/8*: 65, 87, 156, 178, 229, 247, 268, 287, 300; ζ = 1/2: 72, 93, 166, 177, 232, 240, 273, 288, 298.", "Along (ζ, ζ, 0), ζ = 0: as above; ζ = 1/6: 48, 89, 127, 197, 218, 240, 282, 291, 298; ζ = 1/4*: 68, 117, 147, 211, 237, 240, 271, 287, 289; ζ = 1/3: 70, 139 (×2), 231, 239 (×2), 262, 287 (×2); ζ = 1/2: 72, 93, 166, 177, 232, 240, 273, 288, 298.", "Along (0, 0, ζ), ζ = 0: as above; ζ = 1/8*: 10 (×2), 17, 187 (×2), 195 (×2), 304, 344; ζ = 1/4*: 14 (×2), 32, 186 (×2), 196 (×2), 301, 350; ζ = 3/8*: 11 (×2), 42, 186 (×2), 195 (×2), 298, 355; ζ = 1/2: 6 (×2), 45, 187 (×2), 195 (×2), 297, 358."]}, "run_times": {"this_calculation": ["The learned potential PET-OMat, relaxation, and finite-displacement phonons in a supercell (216 atoms, 18 displacements): 25 s on 4 vCPUs (AMD EPYC).", "phonopy, phonon spectrum and thermal properties from given force constants (3 atoms): 1 s on 4 vCPUs (AMD EPYC).", "phonopy, phonon dispersion from given force constants (3 atoms): 2 s on 4 vCPUs (AMD EPYC).", "Together these used 1.9 vCPU-minutes."]}}